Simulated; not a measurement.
{"formula": "Sr6Zn2In", "space_group": "Immm", "property": "Bader charges", "method": {"name": "r²SCAN, with Bader's analysis of the density", "program": "our DFT code", "known_error": "In our tests on over 100 crystals, our DFT code's and VASP's mean charges of an element differed by 0.01 e in the median, and by about 0.3 e at most, in perchlorates, where our DFT code's match a calculation with all the electrons."}, "notes": ["Sites are numbered by element in the order of the structure's list, and are given only where an element's atoms differ by 0.05 e or more.", "A Bader charge is not an oxidation state: in a salt it's usually smaller, and in an alloy it also counts how the atoms share the space.", "Our own script averages the atoms' charges, and gives any maximum of the density on a bond between two like atoms of a non-metal or metalloid to those atoms.", "Electrons between the atoms, as in an electride, count as an atom's unless the density has a maximum there.", "The remaining notes are on the crystal's structure and ground state.", "r²SCAN can give a metal moments that are too large, or that the real one lacks, and can choose the wrong order."], "values": {"mean_charges_e": {"Sr": 1.07, "Zn": -1.8, "In": -2.55}, "charges_of_unlike_sites_e": {"Sr1": 0.99, "Sr2": 1.07, "Sr3": 1.14, "Zn1": -1.86, "Zn2": -1.73, "In1": -2.8, "In2": -2.31}, "mean_basin_volumes_Å3": {"Sr": 28.9, "Zn": 48.3, "In": 72.1}, "electrons_outside_the_atoms_per_formula_unit": 0.26}, "structure": {"cell": {"a": 10.672, "b": 11.231, "c": 11.626}, "sites": [["Sr", "8l", 0, 0.3157, 0.248], ["Sr", "8m", 0.1887, 0, 0.1648], ["Sr", "8n", 0.2777, 0.3233, 0], ["Zn", "4g", 0, 0.1728, 0], ["Zn", "4i", 0, 0, 0.3903], ["In", "2b", 0, 0.5, 0.5], ["In", "2d", 0.5, 0, 0.5]], "relaxed_in": "r²SCAN", "starting_structure": "a calculated one from the Alexandria database"}, "ground_state": {"method": "r²SCAN", "program": "our DFT code", "energy_above_hull_meV_per_atom": 21, "magnetic_order": "ferromagnetic"}, "notes_on_the_results": {"notes": ["The density has maxima away from the nuclei, whose 0.26 electrons per formula unit belong to no atom."]}, "run_times": {"this_property": ["Our DFT code, r²SCAN single point with Bader charges, 2 runs (18 atoms, 192 k-points, spin-polarised): 7.5 to 13 min each on 16 vCPUs (AMD EPYC)."]}}